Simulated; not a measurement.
{"formula": "Cu2HfTe2S", "space_group": "C2/m", "property": "relaxed structure and formation energy", "method": {"name": "r²SCAN", "program": "dft", "known_error": "On compounds other than oxides and halides in our tests, it missed measured formation enthalpies by 0.06 eV per atom and volumes by 1.6% on average. Its competing phases and elements may have used any of our builds. Put on one zero, their energies agreed within 0.13 meV per atom in nine of ten, but about one magnetic run in fifty ended in another state."}, "notes": ["A learned potential took the relaxation's first steps, and DFT finished it. No distortion of lower symmetry was looked for, except any that an order of spins or orbitals brings, so the crystal may be unstable against one.", "The hull is built from a list of measured and predicted phases of these elements, in the same method. Most of those were relaxed by a learned potential and then loosely by DFT, which in a few left the potential's cell as it was.", "In our tests the cohesive energies of 22 transition metals missed by 0.4 eV per atom on average, and a compound carries its elements' errors in proportion.", "A label such as Cu1 counts that element's sites, in the structure's order.", "Our list of phases has no other structure of this formula, so none was compared.", "r²SCAN puts Cu's and Ag's filled d levels too high, so such a compound's gap is typically 0.6 to 1.1 eV too narrow, and can close."], "caution": "Some of these results are doubtful; see the notes after them.", "values": {"formation_energy_eV_per_atom": -0.696, "energy_above_hull_meV_per_atom": 53, "cohesive_energy_eV_per_atom": 4.3, "band_gap_eV": 0.05, "gap_is_direct": false, "least_direct_gap_eV": 0.38, "density_g_per_cm3": 6.9, "volume_Å3_per_atom": 23.78, "magnetic_order": "none", "formation_energy_with_spin_orbit_eV_per_atom": -0.689, "band_gap_with_spin_orbit_eV": 0.0, "states_at_fermi_level_with_spin_orbit_per_eV_per_atom": 0.006, "dimensions_of_bonding": 3, "is_polar": false, "nearest_neighbours_Å": {"Cu–S": 2.31, "Hf–S": 2.38, "Cu–Te": 2.56}, "neighbours": {"Cu1": "2 S at 2.36 Å (115° apart), 1 Cu at 2.64 Å, 2 Te at 2.66 Å and 2 Hf at 2.95 Å [CuS₂Te₂ tetrahedron, angles 100 to 120°]", "Cu2": "1 S at 2.31 Å, 3 Te (1 at 2.56 and 2 at 2.70 Å), 2 Cu at 2.60 Å and 1 Hf at 2.83 Å [CuSTe₃ tetrahedron, angles 95 to 121°]", "Hf": "1 S at 2.38 Å, 3 Cu (1 at 2.83 and 2 at 2.95 Å) and 5 Te (2 at 2.84, 2 at 3.03 and 1 at 3.11 Å) [HfSTe₅ octahedron, angles 74 to 104°]", "Te1": "2 Cu at 2.66 Å and 2 Hf at 2.84 Å", "Te2": "3 Cu (1 at 2.56 and 2 at 2.70 Å) and 3 Hf (2 at 3.03 and 1 at 3.11 Å)", "S": "3 Cu (1 at 2.31 and 2 at 2.36 Å) and 1 Hf at 2.38 Å"}, "shortest_distances_of_other_pairs_Å": {"Hf–Hf": 3.98}, "lowest_mixture_of_other_formulas": [{"formula": "Cu2HfTe3", "space_group": "C2/m", "share_of_atoms": 0.5, "formation_energy_eV_per_atom": -0.557, "structure_is_from": "the Materials Project"}, {"formula": "HfS2", "space_group": "P-3m1", "share_of_atoms": 0.25, "formation_energy_eV_per_atom": -1.804, "structure_is_from": "the Materials Project"}, {"formula": "Cu7Te4", "space_group": "P-3m1", "share_of_atoms": 0.229, "formation_energy_eV_per_atom": -0.081, "structure_is_from": "OQMD"}, {"formula": "Cu", "share_of_atoms": 0.021}], "energy_above_that_mixture_meV_per_atom": 53}, "structure": {"cell": {"a": 20.422, "b": 3.977, "c": 7.238, "beta": 103.85}, "sites": [["Cu", "4i", 0.0536, 0, 0.1445], ["Cu", "4i", 0.2872, 0, 0.5806], ["Hf", "4i", 0.3565, 0, 0.9692], ["Te", "4i", 0.0689, 0, 0.7899], ["Te", "4i", 0.2511, 0, 0.2164], ["S", "4i", 0.403, 0, 0.6972]], "relaxed_in": "r²SCAN", "before_relaxation": {"source": "a calculated one from the Open Quantum Materials Database", "space_group": "C2/m", "cell": {"a": 20.339, "b": 3.973, "c": 7.216, "beta": 101.97}, "sites": [["Cu", "4i", 0.0524, 0, 0.1502], ["Cu", "4i", 0.2899, 0, 0.5764], ["Hf", "4i", 0.3566, 0, 0.9611], ["Te", "4i", 0.073, 0, 0.7942], ["Te", "4i", 0.2502, 0, 0.2137], ["S", "4i", 0.4059, 0, 0.6873]]}}, "notes_on_the_results": {"notes": ["The values with spin–orbit coupling rest on a further run, with no atom moved. All the others leave it out. The states at the Fermi level that it has with the coupling are averaged over about 0.1 eV, and the mesh of k-points doesn't resolve so few.", "With a gap as narrow as this crystal's, r²SCAN can put the wrong valley lowest, as it does in Ge.", "Through its 2 Te and 2 S, Cu1 shares edges with 1 Cu and 2 Hf, and corners with 4 Cu (Cu–S–Cu 114 to 115°) and 2 Hf. Through its 3 Te and 1 S, Cu2 shares a face with 1 Hf, edges with 2 Cu, and corners with 4 Cu (Cu–S/Te–Cu 95 to 114°) and 7 Hf. Through its 5 Te and 1 S, Hf shares a face with 1 Cu, edges with 2 Cu and 4 Hf, and corners with 9 Cu.", "The formation energy is relative to fcc Cu, hcp Hf, trigonal Te and orthorhombic S₈.", "No lower state came from starting with parallel spins.", "The band gap is indirect, from Γ to the zone-boundary point k = (0, 0, 0.5). The least direct gap lies at a point near k = (0.62, 0, −0.03). Here k is in the reciprocal axes of the conventional cell.", "With spin–orbit coupling it has no gap, as the valence and conduction bands touch."]}, "run_times": {"relaxation_and_ground_state": ["The learned potential PET-MAD, first guess at the structure, which DFT may not use (12 atoms): 14 s on 4 vCPUs (AMD EPYC).", "r²SCAN single point, 4 runs (12 atoms): from 19 s (36 k-points, spin-polarised) to 23 s (160 k-points) on 4 vCPUs (AMD EPYC), summing to 85 s.", "r²SCAN single point, 3 runs (12 atoms): from 13 s (135 k-points, spin-polarised, light settings) to 16 s (405 k-points) on 16 vCPUs (AMD EPYC), summing to 43 s.", "r²SCAN relaxation (12 atoms, 64 k-points, 7 steps): 14 s on 16 vCPUs (AMD EPYC).", "r²SCAN single point with band energies, 3 runs (12 atoms, 160 k-points): from 12 s (bands at 10 k-points) to 26 s (bands at 242 k-points) on 16 vCPUs (AMD EPYC), summing to 54 s.", "r²SCAN+SOC single point with band energies (12 atoms, 120 k-points, bands at 12 k-points): 27 s on 16 vCPUs (AMD EPYC).", "r²SCAN+SOC single point with density of states (12 atoms, 80 k-points, 640-point k-mesh for the density of states): 6.6 min on 16 vCPUs (AMD EPYC).", "Together these used 2.5 vCPU-hours."]}}